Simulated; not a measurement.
{"formula": "Sc6Ir7Al16", "space_group": "Fm-3m", "property": "surface energy and work function", "of": {"face": "(1 0 0)", "terminations": ["half a plane of Al, with 4 Al at 0.58 Å and Sc at 1.08 Å beneath it as cut", "half a plane of Al, with Sc4Ir3 at 1.48 Å beneath it as cut"]}, "method": {"name": "r²SCAN on a slab", "program": "dft", "known_error": "In our r²SCAN tests on four faces of Fe and Ni, work functions were 0.25 to 1.0 eV too low, and Fe's mean surface energy matched measurement; other magnets' are untested."}, "notes": ["The slab was started in the crystal's magnetic order, and no other was tried at the face.", "The surface stress is rough: in our test on one face of a metal, it went from 0.8 to 1.9 N/m with the mesh and the thickness.", "The cut leaves half of one plane on each side, and a face that ends in a whole plane can have very different values.", "The cut breaks 18.5 Sc–Al (2.95 to 2.97 Å), 15.8 Ir–Al (2.51 to 2.70 Å), 13.2 Al–Al (2.75 to 2.95 Å), 5.3 Sc–Ir (3.12 Å) and 5.3 Sc–Sc (3.62 Å) bonds per nm², for the two new faces together.", "The slab's two sides differ, so its energy and stress are their means, and any pair of numbers is in the order of the terminations.", "The slab is bare and stoichiometric. A learned potential (PET-OMat) chose its cut and starting positions, from which r²SCAN relaxed it, with its middle held. A reconstruction may have been missed, and no other thickness was tried.", "The values leave out spin–orbit coupling."], "caution": "The crystal's structure or ground state is in some doubt; see the notes after the results.", "structure": {"cell": {"a": 12.308}, "sites": [["Sc", "24e", 0.2921, 0, 0], ["Ir", "4a", 0, 0, 0], ["Ir", "24d", 0, 0.25, 0.25], ["Al", "32f", 0.12, 0.12, 0.12], ["Al", "32f", 0.3332, 0.3332, 0.3332]], "relaxed_in": "r²SCAN", "starting_structure": "a calculated one from the Materials Project", "slab": {"atoms": 58, "thickness_A": 12.3, "surface_cell": {"a": 8.7, "b": 8.7, "gamma": 90.0}}}, "values": {"mean_surface_energy_J_per_m2": 1.91, "work_function_eV": [4.08, 4.04], "mean_tensile_surface_stress_averaged_over_directions_N_per_m": 1.8, "outer_atoms_move_out_from_slab_middle_A": [{"Al": -0.18}, {"Al": -0.23}]}, "ground_state": {"method": "r²SCAN", "program": "dft", "energy_above_hull_meV_per_atom": 6, "magnetic_order": "ferromagnetic", "kind_of_order_is_decided_in_this_method": false}, "notes_on_the_results": {"notes": ["Another cut of this face gives 1.87 J/m², as the mean of its two sides.", "The remaining notes are on the crystal's structure and ground state.", "The magnetic order is undecided, since the lowest states are too close to rank with confidence. DFT often gives a metal weak moments that the real one lacks, so this one's may not be real."]}, "run_times": {"this_property": ["The learned potential PET-OMat, first guess at the structure, which DFT may not use (29 atoms): 13 s on 4 vCPUs (AMD EPYC).", "The learned potential PET-OMat, screening and relaxations of candidate slabs, 4 runs: from 70 s (at most 96 atoms, 1 face) to 3.7 min (at most 174 atoms, 3 faces) on 16 vCPUs (AMD EPYC), summing to 8.3 min.", "r²SCAN relaxation in a fixed cell, 6 runs (spin-polarised, cell with vacuum): from 2.2 min (58 atoms, 25 k-points, 7 steps) to 14 min (87 atoms, 15 k-points, 7 steps) on 16 vCPUs (AMD EPYC), summing to 38 min.", "r²SCAN single point, 8 runs (spin-polarised): from 2.2 min (58 atoms, 49 k-points, cell with vacuum) to 19 min (87 atoms, 35 k-points, cell with vacuum) on 16 vCPUs (AMD EPYC), summing to 53 min.", "Together these used 27 vCPU-hours.", "These runs were for 5 cuts of its faces together."]}}